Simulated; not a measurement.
{"formula": "PbSnTe2", "space_group": "R3m", "property": "vacancy", "of": {"defect": "Sn vacancy", "charge": 0}, "method": {"name": "r²SCAN+rVV10 supercell, relaxed in a fixed cell", "program": "dft", "known_error": "In 25 pure metals the vacancy's energy was 0.3 eV from the measured one on average and up to 1.1 eV off, and five vacancies other than O's in compounds with a gap were 0.2 to 1.1 eV too low; no alloy or metallic compound was checked, and of magnetic compounds only two oxides, whose O vacancies were 0.3 and 0.9 eV too high."}, "notes": ["It is in a supercell of 64 atoms that repeats every 13.0 Å.", "In the compound the chemical potential of Sn is at most its element's, and wherever it is lower, the vacancy costs less by as much.", "This functional tends to spread holes that may really be localised, with a distortion and a deep level, and no starting structure was made to localise a single one.", "Only the neutral defect was calculated, though in a crystal with a gap a charged one may cost less.", "The values leave out spin–orbit coupling.", "The remaining notes are on the crystal's structure and ground state.", "Without spin–orbit coupling, the gap in r²SCAN+rVV10 of a compound of Pb, Bi or Po can be far wider than the real one, as it is in PbTe and Bi₂Te₃.", "With spin–orbit coupling a gap in r²SCAN+rVV10 is usually too narrow, so it needn't be nearer the real one than the gap without."], "caution": "Some of these results are doubtful; see the notes after them.", "values": {"formation_energy_with_its_atom_put_in_its_element_eV": 0.6, "the_same_with_no_atom_moved_eV": 0.93, "element_as": "grey Sn (space group Fd-3m)", "change_of_net_moment_muB": 0.0}, "structure": {"cell": {"a": 4.42, "c": 24.235}, "sites": [["Pb", "3a", 0, 0, 0], ["Sn", "3a", 0, 0, 0.172], ["Te", "3a", 0, 0, 0.5937], ["Te", "3a", 0, 0, 0.7713]], "relaxed_in": "r²SCAN+rVV10", "starting_structure": "a calculated one from the Alexandria database"}, "ground_state": {"method": "r²SCAN+rVV10", "program": "dft", "energy_above_hull_meV_per_atom": 58, "magnetic_order": "none"}, "notes_on_the_results": {"notes": ["Relaxing moves the nearest atoms: 6 Te by between 0.05 Å inwards and 0.13 Å outwards.", "The crystal's gap in r²SCAN+rVV10 is 0.33 eV, and the vacancy leaves 2.0 holes in the valence band or near it. Electrons or holes crowd the band of so small a cell, and an estimate of that, 0.25 eV, has been taken off the energy. Even so, the vacancy's energy can lie 0.5 eV from a lone one's.", "A learned potential (PET-OMat) gave DFT its first guess, and found no other low minimum by pushing the atoms around this vacancy. Three further starting structures for DFT had a new bond between two of the vacancy's anions. Those gave no clearly lower form.", "The remaining notes are on the crystal's structure and ground state.", "Another structure of this formula, one from the Materials Project in space group R-3m, lies 53 meV per atom below the crystal."]}, "run_times": {"this_property": ["The learned potential PET-OMat, relaxations of a supercell with a vacancy (63 atoms, 1 defect position): 37 s on 16 vCPUs (AMD EPYC).", "r²SCAN+rVV10 relaxation in a fixed cell, 5 runs (9 k-points): from 67 s (64 atoms, 6 steps) to 2.0 min (63 atoms, 9 steps) on 16 vCPUs (AMD EPYC), summing to 7.6 min.", "r²SCAN+rVV10 single point, 10 runs (63 atoms): from 28 s (9 k-points) to 1.9 min (9 k-points, spin-polarised) on 16 vCPUs (AMD EPYC), summing to 12 min.", "r²SCAN+rVV10 single point, 2 runs (4 atoms): 6 s (144 k-points) and 10 s (432 k-points) on 4 vCPUs (AMD EPYC).", "Together these used 5.4 vCPU-hours.", "Its runs, timed or not, include those on the perfect crystal, but not any shared ones behind its element's energy."]}}